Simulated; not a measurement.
{"series": "an adatom's exchange into the top layer, as the crystal changes (dopant: In; its sublattice: cation sites; face: (11-20); cover: none)", "what_changes": "the crystal", "about": "These values are gathered from the members' own records, and the series may have further members that aren't given here. A pair of members is compared in the methods that have both. The methods disagree on it if two put it in opposite orders, each by more than any stated margin, and it's otherwise too close to tell if one is within that margin. Signs are counted likewise. A percentage is null where the mean size is within the margin. Agreement between methods doesn't show that they're right.", "quantities": [{"quantity": "the barrier from the lowest earlier minimum on the surface to the saddle, in eV", "methods_and_checks": ["Plane-wave PAW DFT on slabs in the DFT code, with no zero-point terms. A learned potential proposed the structures, r²SCAN+rVV10 converged them, and any other method is a single point on those. This sort of step hasn't been checked against measurements. Where 17 of our saddles' energies from the gas were set against experiments, mostly for small molecules on silicon and metals, r²SCAN+rVV10 was off by 0.38 eV on average (70% of their mean size), and too low in 16. On the same structures the error was 0.30 eV (55%) in rev-vdW-DF2, 0.28 eV (51%) in RPBE. RPBE has no dispersion term, so can put a state that dispersion binds, as it does a large adsorbed molecule, far too high. The methods' agreement is therefore also counted without it."], "members": [{"member": "AlN", "r²SCAN+rVV10": 3.39, "HSE06-D3(BJ)": 3.44, "rev-vdW-DF2": 3.2, "RPBE": 3.27}, {"member": "GaN", "note": "Its own record lists a doubt. ", "r²SCAN+rVV10": 2.19, "HSE06-D3(BJ)": 2.32, "rev-vdW-DF2": 2.08, "RPBE": 2.05}], "agreement": {"margin": 0.03, "all methods but RPBE": {"on_each_member's_sign": {"agree": 2, "disagree": 0}, "on_each_pair's_order": {"agree": 1, "disagree": 0}}, "all methods": {"on_each_member's_sign": {"agree": 2, "disagree": 0}, "on_each_pair's_order": {"agree": 1, "disagree": 0}}, "HSE06-D3(BJ) against r²SCAN+rVV10": {"on_each_member's_sign": {"agree": 2, "disagree": 0}, "on_each_pair's_order": {"agree": 1, "disagree": 0}, "mean_difference": 0.09, "mean_absolute_difference_as_percent_of_the_mean_size": 3.2, "mean_absolute_difference_in_changes_between_members_as_percent_of_their_mean_size": 6.7}, "rev-vdW-DF2 against r²SCAN+rVV10": {"on_each_member's_sign": {"agree": 2, "disagree": 0}, "on_each_pair's_order": {"agree": 1, "disagree": 0}, "mean_difference": -0.15, "mean_absolute_difference_as_percent_of_the_mean_size": 5.4, "mean_absolute_difference_in_changes_between_members_as_percent_of_their_mean_size": 6.7}, "RPBE against r²SCAN+rVV10": {"on_each_member's_sign": {"agree": 2, "disagree": 0}, "on_each_pair's_order": {"agree": 1, "disagree": 0}, "mean_difference": -0.13, "mean_absolute_difference_as_percent_of_the_mean_size": 4.7, "mean_absolute_difference_in_changes_between_members_as_percent_of_their_mean_size": 1.7}}}, {"quantity": "the largest rise on the whole way from the reactants to the products, any desorption included, in eV", "methods_and_checks": ["Plane-wave PAW DFT on slabs in the DFT code, with no zero-point terms. A learned potential proposed the structures, r²SCAN+rVV10 converged them, and any other method is a single point on those. This sort of step hasn't been checked against measurements. Where 17 of our saddles' energies from the gas were set against experiments, mostly for small molecules on silicon and metals, r²SCAN+rVV10 was off by 0.38 eV on average (70% of their mean size), and too low in 16. On the same structures the error was 0.30 eV (55%) in rev-vdW-DF2, 0.28 eV (51%) in RPBE. RPBE has no dispersion term, so can put a state that dispersion binds, as it does a large adsorbed molecule, far too high. The methods' agreement is therefore also counted without it."], "members": [{"member": "AlN", "r²SCAN+rVV10": 3.39, "HSE06-D3(BJ)": 3.44, "rev-vdW-DF2": 3.2, "RPBE": 3.27}, {"member": "GaN", "note": "Its own record lists a doubt. ", "r²SCAN+rVV10": 2.19, "HSE06-D3(BJ)": 2.32, "rev-vdW-DF2": 2.08, "RPBE": 2.05}], "agreement": {"margin": 0.03, "all methods but RPBE": {"on_each_member's_sign": {"agree": 2, "disagree": 0}, "on_each_pair's_order": {"agree": 1, "disagree": 0}}, "all methods": {"on_each_member's_sign": {"agree": 2, "disagree": 0}, "on_each_pair's_order": {"agree": 1, "disagree": 0}}, "HSE06-D3(BJ) against r²SCAN+rVV10": {"on_each_member's_sign": {"agree": 2, "disagree": 0}, "on_each_pair's_order": {"agree": 1, "disagree": 0}, "mean_difference": 0.09, "mean_absolute_difference_as_percent_of_the_mean_size": 3.2, "mean_absolute_difference_in_changes_between_members_as_percent_of_their_mean_size": 6.7}, "rev-vdW-DF2 against r²SCAN+rVV10": {"on_each_member's_sign": {"agree": 2, "disagree": 0}, "on_each_pair's_order": {"agree": 1, "disagree": 0}, "mean_difference": -0.15, "mean_absolute_difference_as_percent_of_the_mean_size": 5.4, "mean_absolute_difference_in_changes_between_members_as_percent_of_their_mean_size": 6.7}, "RPBE against r²SCAN+rVV10": {"on_each_member's_sign": {"agree": 2, "disagree": 0}, "on_each_pair's_order": {"agree": 1, "disagree": 0}, "mean_difference": -0.13, "mean_absolute_difference_as_percent_of_the_mean_size": 4.7, "mean_absolute_difference_in_changes_between_members_as_percent_of_their_mean_size": 1.7}}}, {"quantity": "the reaction energy, in eV", "methods_and_checks": ["Plane-wave PAW DFT on slabs in the DFT code, with no zero-point terms. A learned potential proposed the structures, r²SCAN+rVV10 converged them, and any other method is a single point on those. This sort of step hasn't been checked against measurements. Where 17 of our saddles' energies from the gas were set against experiments, mostly for small molecules on silicon and metals, r²SCAN+rVV10 was off by 0.38 eV on average (70% of their mean size), and too low in 16. On the same structures the error was 0.30 eV (55%) in rev-vdW-DF2, 0.28 eV (51%) in RPBE. RPBE has no dispersion term, so can put a state that dispersion binds, as it does a large adsorbed molecule, far too high. The methods' agreement is therefore also counted without it."], "members": [{"member": "AlN", "r²SCAN+rVV10": 2.83, "HSE06-D3(BJ)": 2.84, "rev-vdW-DF2": 2.77, "RPBE": 2.81}, {"member": "GaN", "note": "Its own record lists a doubt. ", "r²SCAN+rVV10": 1.09, "HSE06-D3(BJ)": 1.12, "rev-vdW-DF2": 1.02, "RPBE": 1.05}], "agreement": {"margin": 0.03, "all methods but RPBE": {"on_each_member's_sign": {"agree": 2, "disagree": 0}, "on_each_pair's_order": {"agree": 1, "disagree": 0}}, "all methods": {"on_each_member's_sign": {"agree": 2, "disagree": 0}, "on_each_pair's_order": {"agree": 1, "disagree": 0}}, "HSE06-D3(BJ) against r²SCAN+rVV10": {"on_each_member's_sign": {"agree": 2, "disagree": 0}, "on_each_pair's_order": {"agree": 1, "disagree": 0}, "mean_difference": 0.02, "mean_absolute_difference_as_percent_of_the_mean_size": 1.0, "mean_absolute_difference_in_changes_between_members_as_percent_of_their_mean_size": 1.1}, "rev-vdW-DF2 against r²SCAN+rVV10": {"on_each_member's_sign": {"agree": 2, "disagree": 0}, "on_each_pair's_order": {"agree": 1, "disagree": 0}, "mean_difference": -0.065, "mean_absolute_difference_as_percent_of_the_mean_size": 3.3, "mean_absolute_difference_in_changes_between_members_as_percent_of_their_mean_size": 0.6}, "RPBE against r²SCAN+rVV10": {"on_each_member's_sign": {"agree": 2, "disagree": 0}, "on_each_pair's_order": {"agree": 1, "disagree": 0}, "mean_difference": -0.03, "mean_absolute_difference_as_percent_of_the_mean_size": 1.5, "mean_absolute_difference_in_changes_between_members_as_percent_of_their_mean_size": 1.1}}}]}